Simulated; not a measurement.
{"property": "binding energies and charge levels of a defect pair", "host": "β-Ga₂O₃", "formula": "Ga2O3", "space_group": "C2/m", "defect": "Zn on a site of Ga next to an interstitial Li", "symbol": "Zn_Ga–Li_i", "method": "The defects' values and the gaps are calculated by DFT, and not measured. The main ones are the hybrid HSE06's, with PBE0's and r²SCAN's beside them where those were obtained. The program is the DFT code, a plane-wave PAW code, at 420 eV, with one mean-value k-point in each supercell. In every functional the cell is held at r²SCAN's lattice, and the host's sites and the distances between them are r²SCAN's. At each charge r²SCAN relaxed many starts in the small cell (sites, bonds made or broken, spins and random moves), and the best of those in the main cell. HSE06 then relaxed the best few at the charges that might be stable, with further starts where a carrier might settle on one atom. PBE0, whose gap is wider, relaxed HSE06's lowest states again. Charged cells have Kumagai and Oba's correction (Phys. Rev. B 89, 195205), by our own code, with the static permittivity. Band edges are the perfect crystal's in the same functional, a hybrid's from a coarse mesh plus r²SCAN's change to a fine one, and they aren't shifted to the measured gap. As a check of the size, r²SCAN's lowest structures were relaxed again in the large cell. There is no spin–orbit coupling, dispersion term or vibrational energy. Each run's spin is collinear and fixed. Open shells with no net spin were tried only on dangling bonds in a covalent crystal, or where some moments had turned over by themselves. Holes on separate anions were mostly tried only with parallel spins, so their net spin is undecided.", "known_error": "Against 60 measured levels of pairs, most of them in Si and none a deep one in an oxide, this method's HSE06 missed by 0.09 eV on average and by at most 0.42, so close levels or spins may be in the wrong order, and 14 of the 60 came out metastable or at or beyond a band's edge. Against 18 measured binding energies HSE06 missed by 0.21 eV on average and by at most 0.74, nearly always binding too strongly. Other functionals' values weren't checked against measurements. Levels in wide-gap oxides and nitrides are probably less sure, since they move with the share of exact exchange. The large cell moved about 95% of r²SCAN's levels and bindings by 0.09 eV or less, though it tends to move a layered host's further. Searching 61 defects again, with three times the random moves, found a lower state in HSE06 for 5 of them, by 0.2 to 0.5 eV, and at 7 of 183 stable charges.", "definitions": "The two parts are nearest neighbours of their kinds of site, and an interstitial lies beside its partner or on an atom beside it. A binding energy is the separate parts' energy less the pair's, so it's positive where they attract. At a fixed charge the parts share it in the cheapest way that their counted states allow, which may leave a hole (h⁺) or an electron (e⁻) to the crystal. At a given Fermi level each has its own stable charge, and electrons come and go at that level. A neutral defect is the lowest of its neutral state and its charged ones with their carriers given to the crystal, at the band's edge or self-trapped. Each charge has the lowest sites, shape and spin that were found for it, so a level may join states on unlike sites. Levels are thermodynamic. Stable charges, structures and unlabelled values are HSE06's. A level at or just beyond an edge is of a localised state, and may lie inside the real gap, above all where HSE06's is too narrow. Another functional's values are for the same charges, from its own valence band, and may lie outside its own gap. They're left out where no such state was obtained in it, or its lowest isn't counted. A state isn't counted if a carrier has over 30% of its weight spread on the far half of the atoms, so shallow, hydrogen-like levels are missing, and such a donor or acceptor shows as charged across the gap. Nor is one in which the host breaks down at an extreme charge, by joining its anions with more holes than the parts bring or by further atoms leaving their sites, though most that have a milder charge's shape do count, as do most pairs with v_O at +2. Such states weren't searched in full. A state's energy is its cell's less the perfect cell's, with its electrons exchanged at the valence band's top and no reservoir for its atoms. Its nearest atoms are in Å from its middle. An atom's moment is the spin in its share of the cell, which can be a neighbour's dangling bond's. A small v is a vacancy.", "band_gap_eV": {"HSE06": 4.18, "PBE0": 4.9, "r2SCAN": 3.03}, "binding_energies": {"at_fixed_charge": [{"reaction": "Zn_Ga(+1) + Li_i(+1) → Zn_Ga–Li_i(+2)", "binding_eV": {"HSE06": 0.0, "PBE0": 0.0, "r2SCAN": -0.01, "r2SCAN_in_the_large_cell": 0.03}}, {"reaction": "Zn_Ga(0) + Li_i(+1) → Zn_Ga–Li_i(+1)", "binding_eV": {"HSE06": 0.29, "PBE0": 0.28, "r2SCAN": 0.29}}, {"reaction": "Zn_Ga(-1) + Li_i(+1) → Zn_Ga–Li_i(0)", "binding_eV": {"HSE06": 0.75, "PBE0": 0.75, "r2SCAN": 0.76, "r2SCAN_in_the_large_cell": 0.77}}], "by_fermi_level_in_HSE06": [{"fermi_level": "the host's own trapped hole's", "reaction": "Zn_Ga(+1) + Li_i(+1) → Zn_Ga–Li_i(+2)", "binding_eV": {"HSE06": 0.0}}, {"fermi_level": "mid-gap", "reaction": "Zn_Ga(-1) + Li_i(+1) → Zn_Ga–Li_i(0)", "binding_eV": {"HSE06": 0.75}}, {"fermi_level": "the conduction band's bottom", "reaction": "Zn_Ga(-1) + Li_i(+1) → Zn_Ga–Li_i(0)", "binding_eV": {"HSE06": 0.75}}], "between_neutral_defects_in_HSE06": {"binding_eV": {"HSE06": 3.95}, "with_their_carriers_in_the_crystal": ["Li_i(+1)"]}}, "stable_charges_in_HSE06": [2, 1, 0], "charge_transition_levels": [{"transition": "(+2/+1)", "above_valence_band_eV": {"HSE06": 0.38, "PBE0": 0.77, "r2SCAN": -0.32}, "below_conduction_band_in_HSE06_eV": 3.8}, {"transition": "(+1/0)", "above_valence_band_eV": {"HSE06": 0.52, "PBE0": 0.89, "r2SCAN": -0.07}, "below_conduction_band_in_HSE06_eV": 3.67}], "parts_alone": {"Zn_Ga": {"stable_charges_in_HSE06": [1, 0, -1], "charge_transition_levels": [{"transition": "(+1/0)", "above_valence_band_eV": {"HSE06": 0.67, "PBE0": 1.05, "r2SCAN": -0.02, "r2SCAN_in_the_large_cell": -0.01}, "below_conduction_band_in_HSE06_eV": 3.51}, {"transition": "(0/-1)", "above_valence_band_eV": {"HSE06": 0.98, "PBE0": 1.36, "r2SCAN": 0.4, "r2SCAN_in_the_large_cell": 0.41}, "below_conduction_band_in_HSE06_eV": 3.21}]}, "Li_i": {"stable_charges_in_HSE06": [1], "charge_transition_levels": []}}, "states": [{"method": "HSE06", "charge": 2, "stable_for_fermi_levels_eV": [0.0, 0.38], "net_spin_μB": 2, "structure": "One Zn lies between the sites, with 4 O at 1.80 to 2.08 Å, 1 Ga at 2.49 Å and 1 Li at 2.50 Å. One Li lies between the sites, with 4 O at 1.86 to 1.96 Å, 1 Ga at 2.50 Å and 1 Zn at 2.50 Å. A 4-fold site of Ga is empty, 1.46 Å from the Zn and 1.26 Å from the Li. Those two atoms are 2.50 Å apart. Its largest moments, in μB, are 0.77 on O and 0.77 on O.", "energy_eV": {"HSE06": 258.856}, "of_which_Kumagai_Oba_correction_eV": 0.581, "nearest_atoms": ["Zn 1.30 0.01 0.10", "Li -1.20 -0.01 0.25", "O 0.17 0.00 1.51", "O 1.43 0.00 -1.76", "O -1.10 1.57 -0.78", "O -1.09 -1.58 -0.79", "O -3.16 0.00 0.18", "O 2.79 1.44 0.20", "O 2.79 -1.44 0.19", "Ga 3.40 -0.01 -1.23", "Ga -2.96 0.00 2.03", "O -1.91 -1.51 2.19", "O -1.92 1.51 2.20"], "next_state_found": {"method": "HSE06", "higher_by_eV": {"HSE06": 0.07}, "net_spin_μB": 2, "structure": "One Zn lies on a 4-fold site of Ga, with 4 O at 1.90 to 2.01 Å and 1 Li at 2.27 Å. One Li lies between the sites, with 4 O at 1.75 to 2.13 Å, 1 Ga at 2.27 Å and 1 Zn at 2.27 Å. Those two atoms are 2.27 Å apart. Its largest moments, in μB, are 0.60 on O, 0.59 on O, 0.36 on O and 0.35 on O."}}, {"method": "HSE06", "charge": 1, "stable_for_fermi_levels_eV": [0.38, 0.52], "net_spin_μB": 1, "structure": "One Zn lies on a 4-fold site of Ga, with 4 O at 1.84 to 2.02 Å and 1 Li at 2.27 Å. One Li lies between the sites, with 4 O at 1.74 to 2.12 Å, 1 Ga at 2.27 Å and 1 Zn at 2.27 Å. Those two atoms are 2.27 Å apart. Its largest moments, in μB, are 0.62 on O and 0.32 on O.", "energy_eV": {"HSE06": 259.235}, "of_which_Kumagai_Oba_correction_eV": 0.159, "nearest_atoms": ["Zn 1.03 0.04 0.47", "Li -1.03 -0.04 -0.47", "O 0.43 -0.02 -1.42", "O 1.90 1.66 0.69", "O -2.17 -1.48 -0.23", "O -2.15 1.43 -0.22", "O 1.81 -1.66 0.89", "O -0.64 -0.02 1.61", "Ga -2.63 -0.01 1.14", "Ga -2.64 -1.56 -2.02", "Ga -2.62 1.52 -2.02", "O 1.26 -1.53 3.13"], "next_state_found": {"method": "HSE06", "higher_by_eV": {"HSE06": 0.1}, "net_spin_μB": 1, "structure": "One Zn lies on a 4-fold site of Ga, with 4 O at 1.90 to 1.96 Å and 1 Li at 2.41 Å. One Li lies between the sites, with 3 O at 1.73 to 1.87 Å, 3 Ga at 2.38 to 2.51 Å and 1 Zn at 2.41 Å. Those two atoms are 2.41 Å apart. Its largest moments, in μB, are 0.64 on O and 0.30 on O."}}, {"method": "HSE06", "charge": 0, "stable_for_fermi_levels_eV": [0.52, 4.18], "net_spin_μB": 0, "structure": "One Li lies between the sites, with 4 O at 1.80 to 2.12 Å, 1 Zn at 2.25 Å and 1 Ga at 2.33 Å. One Zn lies 0.36 Å from a 6-fold site of Ga, with 6 O at 1.91 to 2.31 Å and 1 Li at 2.25 Å. Those two atoms are 2.25 Å apart.", "energy_eV": {"HSE06": 259.751}, "of_which_Kumagai_Oba_correction_eV": 0, "nearest_atoms": ["Li 0.80 0.00 -0.80", "Zn -0.80 0.00 0.80", "O 2.34 0.00 -1.72", "O -0.18 1.53 -0.65", "O -0.18 -1.54 -0.65", "O -2.61 0.00 0.18", "O -0.67 1.61 2.02", "O -0.67 -1.61 2.03", "O 1.47 0.00 1.22", "Ga 2.96 0.01 0.08", "Ga -0.71 1.55 -2.40", "Ga -0.71 -1.55 -2.40"], "next_state_found": {"method": "HSE06", "higher_by_eV": {"HSE06": 0.06}, "net_spin_μB": 0, "structure": "One Zn lies 0.34 Å from a 4-fold site of Ga, with 4 O at 1.85 to 2.05 Å and 1 Li at 2.28 Å. One Li lies between the sites, with 4 O at 1.74 to 2.09 Å, 1 Ga at 2.27 Å and 1 Zn at 2.28 Å. Those two atoms are 2.28 Å apart."}}], "search": {"charges_tried": [-2, -1, 0, 1, 2], "r2SCAN_relaxations_in_the_small_cell": 352, "r2SCAN_relaxations_in_the_main_cell": 32, "HSE06_relaxations": 20}, "host_crystal": {"lattice": "relaxed in r²SCAN", "primitive_cell_Å": ["0.0000 3.0389 0.0000", "-1.3883 0.0000 5.6397", "6.1273 -1.5195 0.0024"], "atoms_Å": ["Ga 0.7000 0.0000 1.6630", "Ga 4.0390 1.5195 3.9792", "Ga 3.9246 0.0000 1.0480", "Ga 0.8144 1.5195 4.5941", "O 1.1667 0.0000 3.4363", "O 3.5723 1.5195 2.2059", "O 2.0360 0.0000 0.3591", "O 2.7030 1.5195 5.2830", "O 5.0319 0.0000 4.2674", "O -0.2929 1.5195 1.3748"], "static_permittivity_in_r2SCAN_xx_yy_zz": [10.2, 10.4, 12.2], "supercells": {"small": {"atoms": 80, "nearest_image_Å": 9.5}, "main": {"atoms": 170, "nearest_image_Å": 12.6, "matrix": [[-2, -2, -1], [-4, 1, 0], [1, -1, -2]], "k_point": [0.23, -0.188, -0.083]}, "large": {"atoms": 340, "nearest_image_Å": 16.3}}}, "notes_on_the_results": {"notes_with_values_in_HSE06_unless_they_name_another_method": ["In HSE06 the host traps a hole by itself, 0.24 eV from the band's edge, so a further one that a defect holds no more than 0.05 eV deeper isn't counted."]}, "run_times": ["search of many r²SCAN relaxations, four at a time, in the small cell, 8 runs (80 to 81 atoms): 769 to 1,851 s each on 16 vCPUs (AMD EPYC).", "r²SCAN relaxation, in the main cell, 33 runs: 52 to 300 s each on 8 vCPUs (AMD EPYC, Intel Xeon).", "HSE06 band edges, in the primitive cell (10 atoms): 16 s on 32 vCPUs (AMD EPYC).", "r²SCAN band edges, in the primitive cell, 2 runs (10 atoms): 4 to 44 s each on 32 vCPUs (AMD EPYC).", "HSE06 relaxation, in the main cell, 21 runs: 7 to 30 s each on one H100.", "r²SCAN relaxation, in the large cell: 58 s on 32 vCPUs (AMD EPYC).", "r²SCAN relaxation, in the large cell, 3 runs: 7 to 13 s each on one H100.", "PBE0 relaxation, in the main cell, 4 runs: 6 to 12 s each on one H100.", "PBE0 band edges, in the primitive cell (10 atoms): 13 s on 32 vCPUs (AMD EPYC)."]}